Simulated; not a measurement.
{"formula": "Bi4In2S9", "space_group": "P-3c1", "property": "electric field gradients and quadrupole couplings", "method": {"name": "r²SCAN+rVV10", "program": "dft", "known_error": "In our tests on 74 crystals, 83 quadrupole couplings of various elements lay typically 10% from the measured ones, and within 25% four times in five, though small ones can be far off."}, "notes": ["The gradients are for atoms at rest. Vzz is the tensor's principal value of largest size. A coupling is the size of eQVzz/h, for the isotope's tabulated quadrupole moment Q (Stone, IAEA, INDC(NDS)-0833, 2021, and for Bi arXiv:2503.19488). A site's number counts its element's sites in the structure's order. The gradients are calculated with harder PAW data than usual, which can change the gradients at elements other than Bi by about a tenth.", "Spin–orbit coupling is left out, which can move the gradients at and beside Bi and In. In our tests it moved some heavy elements' by next to nothing, and Bi's in Bi₂Se₃ by over half.", "The remaining notes are on the crystal's structure and ground state.", "The ground state's band edges weren't searched for again with spin–orbit coupling, so its gap with that may be too wide. The ground state's two gaps alone don't show whether spin–orbit coupling has inverted the bands.", "Without spin–orbit coupling, the gap in r²SCAN+rVV10 of a compound of Pb, Bi or Po can be far wider than the real one, as it is in PbTe and Bi₂Te₃.", "With spin–orbit coupling a gap in r²SCAN+rVV10 is usually too narrow, unless the bands are inverted, so it needn't be nearer the real one than the gap without."], "values": {"sites": {"Bi1": {"Vzz_1e21_V_per_m2": 4.55, "asymmetry": 0.0, "Vzz_axis": "along c", "isotope": "209Bi", "quadrupole_coupling_size_MHz": 46.5, "highest_NQR_line_MHz": 7.74}, "Bi2": {"Vzz_1e21_V_per_m2": 1.97, "asymmetry": 0.0, "Vzz_axis": "along c", "isotope": "209Bi", "quadrupole_coupling_size_MHz": 20.1, "highest_NQR_line_MHz": 3.35}, "In": {"Vzz_1e21_V_per_m2": 0.95, "asymmetry": 0.0, "isotope": "115In", "quadrupole_coupling_size_MHz": 17.8, "highest_NQR_line_MHz": 2.97}, "S1": {"Vzz_1e21_V_per_m2": -4.64, "asymmetry": 0.54, "isotope": "33S", "quadrupole_coupling_size_MHz": 7.79, "highest_NQR_line_MHz": 4.08}, "S2": {"Vzz_1e21_V_per_m2": -7.23, "asymmetry": 0.53, "isotope": "33S", "quadrupole_coupling_size_MHz": 12.1, "highest_NQR_line_MHz": 6.34}}}, "structure": {"cell": {"a": 6.896, "c": 18.559}, "sites": [["Bi", "4d", "1/3", "2/3", 0.02], ["Bi", "4d", "1/3", "2/3", 0.3137], ["In", "4c", 0, 0, 0.1509], ["S", "6f", 0.2833, 0, 0.25], ["S", "12g", 0.0316, 0.348, 0.9142]], "relaxed_in": "r²SCAN+rVV10", "starting_structure": "a calculated one from the Alexandria database"}, "ground_state": {"method": "r²SCAN+rVV10", "program": "dft", "energy_above_hull_meV_per_atom": 69, "magnetic_order": "none"}, "notes_on_the_results": {"notes": ["By Löwdin's projections, Bi1's p orbital along the axis of Vzz holds 0.70 electrons, and the two across it 0.71 each on average; Bi2's p orbital along the axis of Vzz holds 0.71 electrons, and the two across it 0.70 each on average. These counts move charge from anions to cations, so they compare only between sites with like neighbours, and to about 0.03 electron. In our tests an imbalance of under 0.2 electron followed the gradient poorly."]}, "run_times": {"this_property": ["r²SCAN+rVV10 single point with electric field gradients (30 atoms, 72 k-points, 800 eV cutoff): 33 s on 16 vCPUs (AMD EPYC).", "r²SCAN+rVV10 single point (30 atoms, 72 k-points): 20 s on 16 vCPUs (AMD EPYC).", "Together these used 14 vCPU-minutes."]}}